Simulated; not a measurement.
{"formula": "VWO4", "space_group": "P-1", "property": "Bader charges", "method": {"name": "r²SCAN+U (U = 1 eV on V and 3 eV on W), with Bader's analysis of the density", "program": "our DFT code", "known_error": "In our tests on over 100 crystals, our DFT code's and VASP's mean charges of an element differed by 0.01 e in the median, and by about 0.3 e at most, in perchlorates, where our DFT code's match a calculation with all the electrons."}, "notes": ["Sites are numbered by element in the order of the structure's list, and are given only where an element's atoms differ by 0.05 e or more.", "A Bader charge is not an oxidation state: in a salt it's usually smaller, and in an alloy it also counts how the atoms share the space.", "Our own script averages the atoms' charges, and gives any maximum of the density on a bond between two like atoms of a non-metal or metalloid to those atoms.", "The values leave out spin–orbit coupling.", "The remaining notes are on the crystal's structure and ground state.", "The gap in r²SCAN+U may be too narrow, but a U on Mo or W can also open a gap in a crystal that is really a metal.", "The magnetic orders were compared without spin–orbit coupling, which is strong on W, and can change which is lowest.", "r²SCAN+U can choose the wrong magnetic order, or give one to a crystal that really has none."], "caution": "The crystal's structure or ground state is in some doubt; see the notes after the results.", "values": {"mean_charges_e": {"V": 1.99, "W": 2.89, "O": -1.22}, "charges_of_unlike_sites_e": {"O1": -1.21, "O2": -1.2, "O3": -1.22, "O4": -1.25}, "mean_basin_volumes_Å3": {"V": 8.0, "W": 9.8, "O": 11.9}}, "structure": {"cell": {"a": 4.61, "b": 5.147, "c": 5.496, "alpha": 88.43, "beta": 90.14, "gamma": 89.74}, "sites": [["V", "2i", -0.0075, 0.2546, 0.1525], ["W", "2i", 0.4984, 0.7566, 0.3334], ["O", "2i", 0.2255, 0.5899, 0.1257], ["O", "2i", 0.2298, 0.0967, 0.8717], ["O", "2i", 0.2743, 0.0787, 0.3769], ["O", "2i", 0.2853, 0.5924, 0.621]], "relaxed_in": "r²SCAN+U (U = 1 eV on V and 3 eV on W)", "starting_structure": "a calculated one from the Open Quantum Materials Database"}, "ground_state": {"method": "r²SCAN+U", "program": "our DFT code", "energy_above_hull_meV_per_atom": 35, "magnetic_order": "antiferromagnetic"}, "notes_on_the_results": {"notes": ["The remaining notes are on the crystal's structure and ground state.", "The crystal lies 35 meV per atom above another structure of this formula, one built by analogy with a form of CrWO₄, in space group Cmmm.", "A U works against bonds between atoms of Mo or W, and favours moments in their place: in our tests with r²SCAN, it removed the pairs of MoO₂'s measured structure, and took the real La₂Mo₂O₇ from 9 to 67 meV per atom above the hull. Here such atoms have moments and lie near enough to bond, so those moments, the structure and any gap may be false, and the crystal may seem more stable than it is."]}, "run_times": {"this_property": ["Our DFT code, r²SCAN+U single point with Bader charges (24 atoms, 160 k-points, spin-polarised): 1.7 min on 16 vCPUs (AMD EPYC)."]}}